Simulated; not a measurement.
{"formula": "Pd3Pt2Ag", "space_group": "P4/mmm", "property": "magnetic ground state among collinear orders", "method": {"name": "r²SCAN", "program": "dft", "known_error": "On metals with no moment on V to Ni or in an f shell in our tests, it told rightly whether a magnet has a net moment or is an antiferromagnet in 4 of 7, gave moments to 7 of 18 that have no magnetic order, and made weak magnets' moments several times too large. Its competing phases and elements may have used any of our builds. Put on one zero, their energies agreed within 0.13 meV per atom in nine of ten, but about one magnetic run in fifty ended in another state."}, "notes": ["The moments are spins alone, and a site's is that within a sphere whose radius is about 0.4 of its atom's shortest bond.", "A label such as Pd1 counts that element's sites, in the structure's order.", "The values with spin–orbit coupling rest on a further run, with no atom moved and the spins started along c. All the others leave it out."], "caution": "Some of these results are doubtful; see the notes after them.", "values": {"magnetic_order": "ferromagnetic", "kind_of_order_is_decided_in_this_method": false, "net_moment_μB_per_formula_unit": 1.18, "magnetisation_T": 0.15, "site_moments_μB": {"Pd1": 0.34, "Pd2": 0.15, "Pt": 0.3}, "spin_polarisation_at_fermi_level_percent": -13, "with_spin_orbit": {"sizes_of_spin_moments_μB": {"Pd": 0.09, "Pt": 0.13}, "net_spin_moment_μB_per_formula_unit": 0.53}, "without_it_on_the_same_k_points": {"sizes_of_spin_moments_μB": {"Pd": {"from": 0.2, "to": 0.42}, "Pt": 0.37}, "net_spin_moment_μB_per_formula_unit": 1.53}, "list_of_orders": [{"order": "spins opposed in all of the Pd2–Pd2 pairs at 4.11 Å", "energy_meV_per_magnetic_atom": -0.5}, {"order": "parallel spins", "energy_meV_per_magnetic_atom": 0}, {"order": "no moments", "energy_meV_per_magnetic_atom": 2.7}]}, "structure": {"cell": {"a": 2.774, "c": 11.987}, "sites": [["Pd", "1a", 0, 0, 0], ["Pd", "2g", 0, 0, 0.3276], ["Pt", "2h", 0.5, 0.5, 0.1632], ["Ag", "1d", 0.5, 0.5, 0.5]], "relaxed_in": "r²SCAN", "starting_structure": "a calculated one from the Alexandria database"}, "ground_state": {"method": "r²SCAN", "program": "dft", "energy_above_hull_meV_per_atom": 20}, "notes_on_the_results": {"notes": ["By their coarse meshes of k-points, the list's energies can be several meV off.", "The polarisation is averaged over about 0.1 eV, and is negative since it favours the minority spin.", "The magnetic order is undecided, since the lowest states are too close to rank with confidence. One of them has opposed spins and no net moment, and the values are for another. DFT often gives a metal weak moments that the real one lacks, so this one's may not be real.", "This is the lowest state found from 31 collinear starts. The list's distances and energies, per magnetic atom, are from rougher runs with fewer k-points, on the structure relaxed from parallel spins. With the two compared states relaxed and with the full k-points, the best other state lies 0.3 meV per magnetic atom higher. The atoms that count as magnetic here are 1/3 of the Pd and all of the Pt."]}}